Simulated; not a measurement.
{"formula": "La2CuGa3", "space_group": "Fmmm", "property": "electric field gradients and quadrupole couplings", "method": {"name": "r²SCAN", "program": "dft", "known_error": "In our tests on 74 crystals, 83 quadrupole couplings of various elements lay typically 10% from the measured ones, and within 25% four times in five, though small ones can be far off."}, "notes": ["The gradients are for atoms at rest. Vzz is the tensor's principal value of largest size. A coupling is the size of eQVzz/h, for the isotope's tabulated quadrupole moment Q (Stone, IAEA, INDC(NDS)-0833, 2021). A site's number counts its element's sites in the structure's order."], "caution": "Some of these results are doubtful; see the notes after them.", "values": {"sites": {"La1": {"Vzz_1e21_V_per_m2": 3.94, "asymmetry": 0.15, "isotope": "139La", "quadrupole_coupling_size_MHz": 19.6, "highest_NQR_line_MHz": 4.19}, "La2": {"Vzz_1e21_V_per_m2": 5.01, "asymmetry": 0.58, "isotope": "139La", "quadrupole_coupling_size_MHz": 24.9, "highest_NQR_line_MHz": 5.16}, "Cu": {"Vzz_1e21_V_per_m2": 8.92, "asymmetry": 0.01, "Vzz_axis": "along a", "isotope": "63Cu", "quadrupole_coupling_size_MHz": 47.5, "highest_NQR_line_MHz": 23.7}, "Ga1": {"Vzz_1e21_V_per_m2": 2.08, "asymmetry": 0.97, "isotope": "69Ga", "quadrupole_coupling_size_MHz": 8.59, "highest_NQR_line_MHz": 4.93}, "Ga2": {"Vzz_1e21_V_per_m2": 3.43, "asymmetry": 0.55, "isotope": "69Ga", "quadrupole_coupling_size_MHz": 14.2, "highest_NQR_line_MHz": 7.44}}}, "structure": {"cell": {"a": 8.5, "b": 8.728, "c": 15.03}, "sites": [["La", "8f", 0.25, 0.25, 0.25], ["La", "8g", 0.2399, 0, 0], ["Cu", "8i", 0, 0, 0.1668], ["Ga", "8i", 0, 0, 0.3324], ["Ga", "16m", 0, 0.2482, 0.4161]], "relaxed_in": "r²SCAN", "starting_structure": "a calculated one from the Alexandria database"}, "ground_state": {"method": "r²SCAN", "program": "dft", "energy_above_hull_meV_per_atom": 23, "magnetic_order": "none"}, "notes_on_the_results": {"notes": ["By Löwdin's projections, Cu's d orbitals hold 9.70 electrons, and dxy + dx²−y² − (dxz + dyz)/2 − dz² is −0.03, with z along the axis of Vzz. These counts move charge from anions to cations, so they compare only between sites with like neighbours, and to about 0.03 electron. A positive imbalance makes Vzz more positive, but uneven p orbitals, which aren't counted, often outweigh it.", "At La1, La2, Ga1 and Ga2, a coarser mesh of k-points may change the gradient by up to a quarter, or by 0.04 × 10²¹ V/m² where it is small.", "Where the asymmetry is near 1, Vzz's sign and axis say little."]}, "run_times": {"this_property": ["r²SCAN single point with electric field gradients, 2 runs (12 atoms): 20 s (360 k-points) and 40 s (720 k-points) on 16 vCPUs (Intel Xeon).", "r²SCAN single point (12 atoms, 360 k-points): 35 s on 16 vCPUs (Intel Xeon).", "Together these used 25 vCPU-minutes."]}}